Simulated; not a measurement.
{"formula": "Sc2Rh5B4", "space_group": "Fmmm", "property": "orbital make-up of the electronic states", "method": {"name": "r²SCAN, with Löwdin's projections of the states", "program": "our DFT code", "known_error": "In our tests on 61 crystals, our DFT code and VASP agreed within 0.05 eV on a centre and 1 point on a share nine times in ten, but another choice of orbitals often changes a share by 10 to 60% of itself, and typically moves a centre by 0.1 eV, or by 0.3 for an early metal's d and 0.7 for a metal's p."}, "notes": ["Our DFT code projects the states on free atoms' orbitals, made orthogonal by Löwdin's method, and our own script averages over energy, so counts and shares are approximate.", "A shell's centre is the mean energy of the middle 80% of its filled states, over all its element's atoms, and its marks are the means around their 10% and 90% points. Its count includes its share of the bonds, so a formally empty shell has one too.", "Energies are from the Fermi level, and states are counted down to −12 eV, or −17 for Sc 3d and B 2p. A shell may have gaps between its marks, so its centre is a mean and needn't be a level. Weight in a distant band can pull a mark far out, and the centre too.", "Densities of states are of both spins, and are converged to about 5%, except beside narrow peaks and in dips. Those at the Fermi level are averaged over about 0.1 eV, so beside a steep edge they take in its tail.", "The rest of the states lies in shells that aren't named, such as most elements' outer s, or in no orbital, as between the atoms. Most metals' empty p shells aren't projected on, so their neighbours' counts and shares take in part of that weight.", "The d shell of Sc is wide enough to take in part of the neighbours' states, so its weight in the filled states and at the Fermi level can be too high."], "structure": {"cell": {"a": 5.348, "b": 9.396, "c": 11.193}, "sites": [["Sc", "8i", 0, 0, 0.3604], ["Rh", "4a", 0, 0, 0], ["Rh", "8e", 0.25, 0.25, 0], ["Rh", "8f", 0.25, 0.25, 0.25], ["B", "16m", 0, 0.1504, 0.1362]], "relaxed_in": "r²SCAN", "starting_structure": "a calculated one from the Alexandria database"}, "values": {"filled_shells": {"Sc 3d": {"electrons_per_atom": 1.6, "centre_eV": -2.52, "lower_mark_eV": -6.3, "upper_mark_eV": -0.3}, "Rh 4d": {"electrons_per_atom": 8.2, "centre_eV": -3.87, "lower_mark_eV": -6.8, "upper_mark_eV": -1.6}, "B 2p": {"electrons_per_atom": 2.4, "centre_eV": -4.5, "lower_mark_eV": -6.8, "upper_mark_eV": -1.3}}, "states_at_the_fermi_level_per_eV_per_atom": 0.33, "mean_states_per_eV_per_atom_in_ranges_from_the_fermi_level": {"−1.5 to 0 eV": 0.36, "−0.3 to 0 eV": 0.26, "0 to 0.3 eV": 0.41, "0 to 1.5 eV": 0.67}, "shares_at_the_fermi_level_percent": {"Sc 3d": 45, "Rh 4d": 28, "B 2p": 16, "the rest": 11}, "states_at_the_fermi_level_per_eV_per_atom_of_its_element": {"Sc 3d": 0.83, "Rh 4d": 0.21, "B 2p": 0.14}}, "ground_state": {"method": "r²SCAN", "program": "our DFT code", "energy_above_hull_meV_per_atom": 47, "magnetic_order": "none"}, "notes_on_the_results": {"notes": ["Within 1.5 eV of the Fermi level the density of states, per eV and atom and averaged over about 0.1 eV, is highest (0.95) at +1.30 eV. Within 1.5 eV of the Fermi level it is lowest (0.16) at −0.50 eV."]}, "run_times": {"this_property": ["Our DFT code, r²SCAN single point with density of states (11 atoms, 8×8×8 k-mesh, 15×15×15 k-mesh for the density of states): 53 s on 16 vCPUs (Intel Xeon)."]}}